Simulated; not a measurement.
{"series": "Ions by the loss of L from Ru(C6H6)L (L neutral), in the gas", "what_changes": "the ligand L", "about": "These values are gathered from the members' own records, and the series may have further members that aren't given here. A pair of members is compared in the methods that have both. The methods disagree on it if two put it in opposite orders, each by more than any stated margin, and it's otherwise too close to tell if one is within that margin. Signs are counted likewise. A percentage is null where the mean size is within the margin. Agreement between methods doesn't show that they're right.", "quantities": [{"quantity": "the threshold at 0 K of dissociative ionisation, in eV", "methods_and_checks": ["A threshold is the least energy that an electron has to bring for the parts at rest, with no barrier or resonance calculated, and a negative one means that the step gives out energy. Single points in PySCF, in a triple-zeta basis with diffuse functions (quadruple zeta for CCSD(T)), on ωB97X-D3(BJ) structures, with a shared spin–orbit shift and, unless the value is vertical, zero-point energy. A member may never have been made. Each ion has the lowest form that any start reached. Other isomers weren't searched for, and may lie lower. The check that follows covers only the members that are marked as within it. On 16 measured thresholds of dissociative ionisation (of halomethanes, three hydrides and three carbonyls), ωB97M-V is off by a mean of 0.25 eV (2.1%), which passes the limit of 3% that was set beforehand, as do its trends."], "members": [{"member": "e⁻ + Ru(C6H6)2 → Ru(C6H6)⁺ + C6H6 + 2 e⁻ (L = C6H6, benzene)", "ωB97M-V": 8.01, "PBE0-D3(BJ)": 8.17, "r²SCAN-D4": 8.37, "B2GP-PLYP-D3(BJ)": 8.76}, {"member": "e⁻ + Ru(C6H6)(cod) → Ru(C6H6)⁺ + cod + 2 e⁻ (L = cod, 1,5-cyclooctadiene)", "ωB97M-V": 9.63, "PBE0-D3(BJ)": 9.89, "r²SCAN-D4": 10.16, "B2GP-PLYP-D3(BJ)": 10.54}, {"member": "e⁻ + Ru(C6H6)(chd) → Ru(C6H6)⁺ + chd + 2 e⁻ (L = chd, 1,3-cyclohexadiene)", "ωB97M-V": 9.53, "PBE0-D3(BJ)": 9.78, "r²SCAN-D4": 10.01, "B2GP-PLYP-D3(BJ)": 10.39}, {"member": "e⁻ + Ru(C6H6)(C4H6) → Ru(C6H6)⁺ + 1,3-C4H6 + 2 e⁻ (L = C4H6, butadiene)", "ωB97M-V": 9.5, "PBE0-D3(BJ)": 9.75, "r²SCAN-D4": 9.97, "B2GP-PLYP-D3(BJ)": 10.27}], "agreement": {"margin": 0.05, "all methods": {"on_each_member's_sign": {"agree": 4, "disagree": 0}, "on_each_pair's_order": {"agree": 5, "disagree": 0, "too_close_to_tell": 1}}, "PBE0-D3(BJ) against ωB97M-V": {"on_each_member's_sign": {"agree": 4, "disagree": 0}, "on_each_pair's_order": {"agree": 5, "disagree": 0, "too_close_to_tell": 1}, "mean_difference": 0.23, "mean_absolute_difference_as_percent_of_the_mean_size": 2.5, "mean_absolute_difference_in_changes_between_members_as_percent_of_their_mean_size": 6.1}, "r²SCAN-D4 against ωB97M-V": {"on_each_member's_sign": {"agree": 4, "disagree": 0}, "on_each_pair's_order": {"agree": 5, "disagree": 0, "too_close_to_tell": 1}, "mean_difference": 0.46, "mean_absolute_difference_as_percent_of_the_mean_size": 5.0, "mean_absolute_difference_in_changes_between_members_as_percent_of_their_mean_size": 10.6}, "B2GP-PLYP-D3(BJ) against ωB97M-V": {"on_each_member's_sign": {"agree": 4, "disagree": 0}, "on_each_pair's_order": {"agree": 5, "disagree": 0, "too_close_to_tell": 1}, "mean_difference": 0.822, "mean_absolute_difference_as_percent_of_the_mean_size": 9.0, "mean_absolute_difference_in_changes_between_members_as_percent_of_their_mean_size": 11.7}}}, {"quantity": "the threshold at 0 K of dissociative attachment, with the electron on what remains, in eV", "methods_and_checks": ["A threshold is the least energy that an electron has to bring for the parts at rest, with no barrier or resonance calculated, and a negative one means that the step gives out energy. Single points in PySCF, in a triple-zeta basis with diffuse functions (quadruple zeta for CCSD(T)), on ωB97X-D3(BJ) structures, with a shared spin–orbit shift and, unless the value is vertical, zero-point energy. A member may never have been made. Each ion has the lowest form that any start reached. Other isomers weren't searched for, and may lie lower. Thresholds of attachment aren't checked against measurements."], "members": [{"member": "e⁻ + Ru(C6H6)2 → Ru(C6H6)⁻ + C6H6 (L = C6H6, benzene)", "ωB97M-V": 1.6, "PBE0-D3(BJ)": 1.45, "r²SCAN-D4": 1.39, "B2GP-PLYP-D3(BJ)": 1.92}, {"member": "e⁻ + Ru(C6H6)(cod) → Ru(C6H6)⁻ + cod (L = cod, 1,5-cyclooctadiene)", "ωB97M-V": 3.23, "PBE0-D3(BJ)": 3.18, "r²SCAN-D4": 3.19, "B2GP-PLYP-D3(BJ)": 3.69}, {"member": "e⁻ + Ru(C6H6)(chd) → Ru(C6H6)⁻ + chd (L = chd, 1,3-cyclohexadiene)", "ωB97M-V": 3.12, "PBE0-D3(BJ)": 3.06, "r²SCAN-D4": 3.03, "B2GP-PLYP-D3(BJ)": 3.54}, {"member": "e⁻ + Ru(C6H6)(C4H6) → Ru(C6H6)⁻ + 1,3-C4H6 (L = C4H6, butadiene)", "ωB97M-V": 3.1, "PBE0-D3(BJ)": 3.04, "r²SCAN-D4": 2.99, "B2GP-PLYP-D3(BJ)": 3.43}], "agreement": {"margin": 0.05, "all methods": {"on_each_member's_sign": {"agree": 4, "disagree": 0}, "on_each_pair's_order": {"agree": 5, "disagree": 0, "too_close_to_tell": 1}}, "PBE0-D3(BJ) against ωB97M-V": {"on_each_member's_sign": {"agree": 4, "disagree": 0}, "on_each_pair's_order": {"agree": 5, "disagree": 0, "too_close_to_tell": 1}, "mean_difference": -0.08, "mean_absolute_difference_as_percent_of_the_mean_size": 2.9, "mean_absolute_difference_in_changes_between_members_as_percent_of_their_mean_size": 6.1}, "r²SCAN-D4 against ωB97M-V": {"on_each_member's_sign": {"agree": 4, "disagree": 0}, "on_each_pair's_order": {"agree": 5, "disagree": 0, "too_close_to_tell": 1}, "mean_difference": -0.113, "mean_absolute_difference_as_percent_of_the_mean_size": 4.1, "mean_absolute_difference_in_changes_between_members_as_percent_of_their_mean_size": 10.8}, "B2GP-PLYP-D3(BJ) against ωB97M-V": {"on_each_member's_sign": {"agree": 4, "disagree": 0}, "on_each_pair's_order": {"agree": 5, "disagree": 0, "too_close_to_tell": 1}, "mean_difference": 0.382, "mean_absolute_difference_as_percent_of_the_mean_size": 13.8, "mean_absolute_difference_in_changes_between_members_as_percent_of_their_mean_size": 10.4}}}]}